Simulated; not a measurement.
{"formula": "YSc2Al2", "space_group": "P4/mbm", "property": "plasma frequency and Fermi velocity", "method": {"name": "r²SCAN", "program": "The DFT code and BoltzTraP2 26.3.1", "known_error": "In our tests on 28 metals, its plasma frequencies missed the measured ones by 13% in the median and were mostly too high, most of all in the magnets Fe and FeSn, at 1.7 and 2.6 times the measured."}, "notes": ["BoltzTraP2 interpolated the bands from 324 irreducible k-points. The sums over the Fermi surface are at 300 K, without spin–orbit coupling. The plasma frequency is Drude's, unscreened. All electrons are taken to have one mean free path λ, which isn't calculated. Correlations that make electrons heavier are left out.", "These are the figures of the magnetic order that is given, and can change much with that order."], "caution": "The crystal's structure or ground state is in some doubt; see the notes after the results.", "structure": {"cell": {"a": 8.058, "c": 3.504}, "sites": [["Y", "2a", 0, 0, 0], ["Sc", "4h", 0.1768, 0.6768, 0.5], ["Al", "4g", 0.3816, 0.8816, 0]], "relaxed_in": "r²SCAN", "starting_structure": "a calculated one from the Alexandria database"}, "values": {"plasma_frequency_eV": 2.75, "rms_fermi_velocity_1e5_m_per_s": 2.62, "resistivity_times_mean_free_path_1e-16_ohm_m2": 19.0, "lowest_plasma_frequency_eV": 2.33, "highest_plasma_frequency_eV": 3.44, "resistivity_times_mean_free_path_along_best_axis_1e-16_ohm_m2": 12.7, "resistivity_times_mean_free_path_along_worst_axis_1e-16_ohm_m2": 25.3}, "ground_state": {"method": "r²SCAN", "program": "dft", "energy_above_hull_meV_per_atom": 69, "magnetic_order": "antiferromagnetic", "kind_of_order_is_decided_in_this_method": false}, "notes_on_the_results": {"notes": ["The plasma frequency is 2.33 eV in the ab plane and 3.44 along c, with a root mean square of 2.75. On their own k-mesh, these sums have 0.96 states per eV and atom at the Fermi level.", "The resistivity times λ is 25.3 × 10⁻¹⁶ Ω m² in the ab plane and 12.7 along c, with a harmonic mean of 19.0.", "The remaining notes are on the crystal's structure and ground state.", "The magnetic order is undecided, since the lowest states are too close to rank with confidence. DFT often gives a metal weak moments that the real one lacks, so this one's may not be real."]}, "run_times": {"this_property": ["r²SCAN single point with band energies, 5 runs (10 atoms, 400 k-points, spin-polarised): from 16 s (bands at 50 k-points) to 73 s (bands at 320 k-points) on 16 vCPUs, summing to 3.0 min.", "BoltzTraP2, band interpolation and Boltzmann transport, 3 runs (10 atoms, 22 bands): from 4 s (50 irreducible k-points) to 6 s (324 irreducible k-points) on 4 vCPUs (Intel Xeon), summing to 15 s.", "Together these used 50 vCPU-minutes."]}}